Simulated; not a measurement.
{"formula": "EuOs4Sb12", "space_group": "Im-3", "property": "electric field gradients and quadrupole couplings", "method": {"name": "r²SCAN+rVV10", "program": "dft", "known_error": "These runs use the DFT code's usual PAW data, as the ground state did."}, "notes": ["The gradients are for atoms at rest. Vzz is the tensor's principal value of largest size. A coupling is the size of eQVzz/h, for the isotope's tabulated quadrupole moment Q (Stone, IAEA, INDC(NDS)-0833, 2021).", "Spin–orbit coupling is left out, which can move the gradients at and beside Eu, Os and Sb. In our tests it moved some heavy elements' by next to nothing, and Bi's in Bi₂Se₃ by over half.", "We haven't compared a gradient at Os with measurement, so the known error doesn't cover it.", "The gradients are those of the magnetic state, whose order, uneven filling of the orbitals or slight distortion can give a site a gradient or an asymmetry that the structure's symmetry forbids. Where it makes a site's atoms differ, the largest is given. An NQR line leaves out the hyperfine field of that order, which would split it.", "The remaining notes are on the crystal's structure and ground state.", "r²SCAN puts Eu's filled 4f levels too high, which narrows the gap of a compound of divalent Eu or closes it, and its volume can be 5% too small."], "caution": "Some of these results are doubtful; see the notes after them.", "values": {"sites": {"Eu": {"Vzz_1e21_V_per_m2": 0.0}, "Os": {"Vzz_1e21_V_per_m2": 13.6, "asymmetry": 0.0, "Vzz_axis": "along ⟨111⟩", "isotope": "189Os", "quadrupole_coupling_size_MHz": 283, "highest_NQR_line_MHz": 141}, "Sb": {"Vzz_1e21_V_per_m2": -21.2, "asymmetry": 0.44, "isotope": "121Sb", "quadrupole_coupling_size_MHz": 278, "highest_NQR_line_MHz": 80.7}}}, "structure": {"cell": {"a": 9.336}, "sites": [["Eu", "2a", 0, 0, 0], ["Os", "8c", 0.25, 0.25, 0.25], ["Sb", "24g", 0, 0.1567, 0.3409]], "relaxed_in": "r²SCAN+rVV10", "starting_structure": "a calculated one from the Materials Project"}, "ground_state": {"method": "r²SCAN+rVV10", "program": "dft", "energy_above_hull_meV_per_atom": 0, "magnetic_order": "ferromagnetic"}, "notes_on_the_results": {"notes": ["Among the atoms of Os, Vzz lies along 4 different directions.", "By Löwdin's projections in the DFT code, Os's d orbitals hold 7.36 electrons, and dxy + dx²−y² − (dxz + dyz)/2 − dz² is +0.07, with z along the axis of Vzz. These counts move charge from anions to cations, so they compare only between sites with like neighbours, and to about 0.03 electron. A positive imbalance makes Vzz more positive, but uneven p orbitals, which aren't counted, often outweigh it.", "At Sb, a coarser mesh of k-points may change the gradient by up to a quarter, or by 0.04 × 10²¹ V/m² where it is small.", "The remaining notes are on the crystal's structure and ground state.", "The ground state's Fermi level lies about 0.8 eV below a gap of about 0.5 eV, with 2 holes between them for every 17 atoms.", "r²SCAN+rVV10 can choose the wrong magnetic order in a metal."]}, "run_times": {"this_property": ["r²SCAN+rVV10 single point with electric field gradients (17 atoms, 8×8×8 k-mesh, spin-polarised): 54 s on 16 vCPUs (Intel Xeon).", "r²SCAN+rVV10 single point with electric field gradients on a coarser k-mesh as a check (17 atoms, 6×6×6 k-mesh, spin-polarised): 1.7 min on 4 vCPUs (Intel Xeon).", "r²SCAN+rVV10 single point (17 atoms, 6×6×6 k-mesh, spin-polarised): 63 s on 16 vCPUs (AMD EPYC).", "Together these used 38 vCPU-minutes."]}}